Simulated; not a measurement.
{"formula": "CaIrSn2", "space_group": "Cmcm", "property": "electric field gradients and quadrupole couplings", "method": {"name": "r²SCAN", "program": "dft", "known_error": "These runs use's own PAW data, which differ from the ground state's."}, "notes": ["The gradients are for atoms at rest. Vzz is the tensor's principal value of largest size. A coupling is the size of eQVzz/h, for the isotope's tabulated quadrupole moment Q (Stone, IAEA, INDC(NDS)-0833, 2021).", "Spin–orbit coupling is left out, which can move the gradients at and beside Ir and Sn. In our tests it moved some heavy elements' by next to nothing, and Bi's in Bi₂Se₃ by over half."], "caution": "Some of these results are doubtful; see the notes after them.", "values": {"sites": {"Ca": {"Vzz_1e21_V_per_m2": -3.43, "asymmetry": 0.88, "isotope": "43Ca", "quadrupole_coupling_size_MHz": 3.39, "highest_NQR_line_MHz": 0.666}, "Ir": {"Vzz_1e21_V_per_m2": -7.7, "asymmetry": 0.77, "Vzz_axis": "along a", "isotope": "191Ir", "quadrupole_coupling_size_MHz": 152, "highest_NQR_line_MHz": 83.2}, "Sn": {"Vzz_1e21_V_per_m2": 15.0, "asymmetry": 0.26}}}, "structure": {"cell": {"a": 4.325, "b": 10.876, "c": 7.566}, "sites": [["Ca", "4c", 0, 0.0673, 0.25], ["Ir", "4c", 0, 0.7884, 0.25], ["Sn", "8f", 0, 0.3549, 0.0467]], "relaxed_in": "r²SCAN", "starting_structure": "a calculated one from the Materials Project"}, "ground_state": {"method": "r²SCAN", "program": "dft", "energy_above_hull_meV_per_atom": 0, "magnetic_order": "none"}, "notes_on_the_results": {"notes": ["By Löwdin's projections in the DFT code, Ir's d orbitals hold 8.24 electrons, and dxy + dx²−y² − (dxz + dyz)/2 − dz² is −0.06, with z along the axis of Vzz. These counts move charge from anions to cations, so they compare only between sites with like neighbours, and to about 0.03 electron. A positive imbalance makes Vzz more positive, but uneven p orbitals, which aren't counted, often outweigh it.", "The gradient at Ir is less sure than the known error says.", "At Ca and Sn, a coarser mesh of k-points may change the gradient by up to a quarter, or by 0.04 × 10²¹ V/m² where it is small.", "Where the asymmetry is near 1, Vzz's sign and axis say little."]}, "run_times": {"this_property": ["r²SCAN single point with electric field gradients (8 atoms, 2,240 k-points): 55 s on 4 vCPUs (Intel Xeon).", "r²SCAN single point with electric field gradients on a coarser k-mesh as a check (8 atoms, 1,080 k-points): 80 s on 4 vCPUs (Intel Xeon).", "r²SCAN single point (8 atoms, 540 k-points): 14 s on 4 vCPUs (AMD EPYC).", "Together these used 9.9 vCPU-minutes."]}}